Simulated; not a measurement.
{"formula": "CaRhAl11", "space_group": "C2/m", "property": "orbital make-up of the electronic states", "method": {"name": "r²SCAN, with Löwdin's projections of the states", "program": "our DFT code", "known_error": "In our tests on 61 crystals, our DFT code and VASP agreed within 0.05 eV on a centre and 1 point on a share nine times in ten, but another choice of orbitals often changes a share by 10 to 60% of itself, and typically moves a centre by 0.1 eV, or by 0.3 for an early metal's d and 0.7 for a metal's p."}, "notes": ["Our DFT code projects the states on free atoms' orbitals, made orthogonal by Löwdin's method, and our own script averages over energy, so counts and shares are approximate.", "A shell's centre is the mean energy of the middle 80% of its filled states, over all its element's atoms, and its marks are the means around their 10% and 90% points. Its count includes its share of the bonds, so a formally empty shell has one too.", "Energies are from the Fermi level, and states are counted down to −12 eV, or −17 for Al 3p. A shell may have gaps between its marks, so its centre is a mean and needn't be a level. Weight in a distant band can pull a mark far out, and the centre too.", "Densities of states are of both spins, and are converged to about 5%, except beside narrow peaks and in dips. Those at the Fermi level are averaged over about 0.1 eV, so beside a steep edge they take in its tail.", "The rest of the states lies in shells that aren't named, such as most elements' outer s, or in no orbital, as between the atoms. Most metals' empty p shells aren't projected on, so their neighbours' counts and shares take in part of that weight.", "The empty d shell of Ca is projected on for the shares, and not for the counts.", "The d shell of Ca is wide enough to take in part of the neighbours' states, so its weight at the Fermi level can be too high."], "values": {"filled_shells": {"Rh 4d": {"electrons_per_atom": 8.5, "centre_eV": -3.58, "lower_mark_eV": -5.5, "upper_mark_eV": -1.7}, "Al 3p": {"electrons_per_atom": 2.2, "centre_eV": -4.3, "lower_mark_eV": -8.6, "upper_mark_eV": -1.0}}, "states_at_the_fermi_level_per_eV_per_atom": 0.36, "mean_states_per_eV_per_atom_in_ranges_from_the_fermi_level": {"−1.5 to 0 eV": 0.32, "−0.3 to 0 eV": 0.36, "0 to 0.3 eV": 0.36, "0 to 1.5 eV": 0.42}, "shares_at_the_fermi_level_percent": {"Al 3p": 54, "Rh 4d": 8, "Ca 3d": 6, "the rest": 32}, "states_at_the_fermi_level_per_eV_per_atom_of_its_element": {"Ca 3d": 0.26, "Rh 4d": 0.37, "Al 3p": 0.23}}, "structure": {"cell": {"a": 5.189, "b": 12.719, "c": 7.109, "beta": 110.53}, "sites": [["Ca", "2a", 0, 0, 0], ["Rh", "2d", 0, 0.5, 0.5], ["Al", "2c", 0, 0, 0.5], ["Al", "4e", 0.25, 0.25, 0], ["Al", "8j", 0.1077, 0.3907, 0.227], ["Al", "8j", 0.1808, 0.1748, 0.3582]], "relaxed_in": "r²SCAN", "starting_structure": "a calculated one from the Alexandria database"}, "ground_state": {"method": "r²SCAN", "program": "our DFT code", "energy_above_hull_meV_per_atom": 54, "magnetic_order": "none"}, "notes_on_the_results": {"notes": ["Within 1.5 eV of the Fermi level the density of states, per eV and atom and averaged over about 0.1 eV, is highest (0.47) at +1.05 eV. Within 1.5 eV of the Fermi level it is lowest (0.28) at −0.90 eV."]}, "run_times": {"this_property": ["Our DFT code, r²SCAN single point with density of states, 2 runs (13 atoms, 384 k-points, 2,250-point k-mesh for the density of states): 35 to 37 s each on 16 vCPUs.", "Of these, the runs added for the analysis of the shells (methods run: r²SCAN) used 9.3 vCPU-minutes.", "Of these, the runs added for the analysis of the Fermi level (methods run: r²SCAN) used 9.9 vCPU-minutes.", "A calculation may also rest on runs that weren't added for it."]}}